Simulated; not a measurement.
{"material": "NiAs₂ on 6H-SiC(0001)", "family": "contacts to silicon carbide", "design": {"semiconductor": "6H-SiC", "face": "(0001)", "contact": "NiAs2"}, "name": "NiAs₂ on 6H-SiC(0001)", "semiconductor": "6H-SiC", "semiconductor_face": "(0001)", "contact": "NiAs2", "contact_structure": "relaxed from COD 9012572", "contact_space_group": "Pnnm", "spin": "none, so any magnetic order is left out", "terminating_element": null, "segregated_element": null, "method": "Periodic cells of alternating semiconductor and contact, each with two interfaces and its own orientation of the contact, which takes the strain. The learned potential PET-MAD chose each cell's endings and arrangement. Our DFT code then relaxed all but the semiconductor's middle in r²SCAN (PAW, 480 eV). A barrier joins r²SCAN's Fermi level to the bulk's HSE06 band edges through the electrostatic potential in that middle, with spin–orbit coupling in the valence edge. It is the named face's, and the interface energy is the mean of that face's and the opposite one's. The interface energy is against the bulk semiconductor and the strained contact, whose strain energy is the learned potential's, at the chemical potentials given, which are in the middle of any range that is left free, and against the pure element for any added atoms. That with no reservoir has each cell at the potentials that favour it least, of those that the two crystals allow. A relaxation has settled once its forces are under 0.12 eV/Å and the next step promises under 0.03 eV, or once they are under 0.35 eV/Å and two steps have gained under 0.03 eV.", "check_against_measurements": {"summary": "This method failed its comparison with measurements on such contacts. Against 8 published barriers of cleanly laid or reacted contacts on bare 6H-SiC, it was 0.39 eV off (root mean square), and 0.18 eV too high on average. Seven more, on oxygen-covered 3C-SiC, were 0.71 eV too low. Over all 15, the difference between two contacts was 0.51 eV off, which is worse than the 0.41 eV of predicting none, and had the right sign in only 12 of 23 pairs that differ by 0.2 eV or more. Most compounds, and interface energies, are unchecked. The calculated gaps are 0.11 to 0.14 eV under the measured ones in Hara's thesis (Kyoto University). So these values are this method's, and aren't known to be a real contact's.", "properties": {}}, "notes": ["on this polar face the barrier is rough, as the potential's slope in the semiconductor's middle is followed in a straight line to the face", "arsenic's chemical potential is against its layers as r²SCAN relaxed them, which lie much further apart than in grey arsenic", "every interface is clean and at 0 K; the search lets the outer 3 to 4 Å of each crystal mix, which for a reactive metal can take up most or all of the contact, as that may be only 11 Å thick", "the search is short and can miss the lowest arrangement, and the barriers have no image lowering or band bending", "the k-mesh is shifted to leave out the zone's centre, so states at a band's very edge aren't sampled; a negative barrier means that the Fermi level lies in the band, and its size is rough", "VASP supplied the band edges' small steps from the k-mesh to the true extrema, and the spin–orbit shift", "the search could add or remove outer atoms, so the element that meets the contact needn't be the one that usually ends this face"], "electron_barrier_eV": 0.92, "hole_barrier_eV": 1.99, "hse06_band_gap_eV": 2.91, "interface_energy_J_per_m2": 1.94, "interface_energy_with_no_reservoir_J_per_m2": 2.37, "values_are": "means over the cells", "cells_without_a_result": 0, "barrier_standard_error_eV": 0.19, "barrier_standard_error_is": "from the 0.27 eV by which such a contact's cells usually scatter", "chemical_potentials_against_the_elements_eV": {"Si": -0.36, "C": -0.36, "Ni": -0.42, "As": -0.21}, "cells": [{"contact_face": "(010)", "contact_strains_percent": [4.0, -6.7], "area_angstrom2": 65.6, "formula": "C64As46Ni26Si72", "electron_barrier_eV": 0.88, "hole_barrier_eV": 2.03, "interface_energy_J_per_m2": 1.94, "rough_electron_barrier_at_the_opposite_face_eV": 1.26, "k_mesh": [4, 4, 1], "largest_force_eV_per_angstrom": 0.102, "relaxation_settled": true, "thickest_mixed_layer_angstrom": 0.0, "contact_atoms": 72, "contact_atoms_over_3.6_angstrom_from_the_semiconductors": 55, "structure_from_the_learned_potential": {"lattice_angstrom": [[-6.153, 0.0, 0.0], [3.077, -10.658, 0.0], [0.103, -5.058, 39.943]], "species": ["Ni", "Ni", "Ni", "Ni", "As", "As", "As", "As", "As", "As", "As", "As", "Ni", "Ni", "Ni", "Ni", "Ni", "Si", "Si", "Si", "Si", "Si", "Si", "Si", "Si", "C", "C", "C", "C", "C", "C", "C", "C", "Si", "Si", "Si", "Si", "Si", "Si", "Si", "Si", "C", "C", "C", "C", "C", "C", "C", "C", "Si", "Si", "Si", "Si", "Si", "Si", "Si", "Si", "C", "C", "C", "C", "C", "C", "C", "C", "Si", "Si", "Si", "Si", "Si", "Si", "Si", "Si", "C", "C", "C", "C", "C", "C", "C", "C", "Si", "Si", "Si", "Si", "Si", "Si", "Si", "Si", "C", "C", "C", "C", "C", "C", "C", "C", "Si", "Si", "Si", "Si", "Si", "Si", "Si", "Si", "C", "C", "C", "C", "C", "C", "C", "C", "Si", "Si", "Si", "Si", "Si", "Si", "Si", "Si", "C", "C", "C", "C", "C", "C", "C", "C", "Si", "Si", "Si", "Si", "Si", "Si", "Si", "Si", "C", "C", "C", "C", "C", "C", "C", "C", "Si", "Si", "Si", "Si", "Si", "Si", "Si", "Si", "As", "As", "As", "Ni", "Ni", "As", "As", "As", "Ni", "Ni", "Ni", "As", "As", "As", "As", "As", "As", "As", "As", "Ni", "Ni", "Ni", "Ni", "As", "As", "As", "As", "As", "As", "As", "As", "Ni", "Ni", "Ni", "Ni", "As", "As", "As", "As", "As", "As", "As", "As", "Ni", "Ni", "Ni", "Ni", "As", "As", "As", "As", "As", "As", "As", "As"], "cartesian_positions_angstrom": [[-4.287, -2.586, -14.193], [0.646, -7.972, -14.165], [-1.739, -5.227, -14.146], [2.926, -10.585, -14.061], [-3.946, -4.894, -13.367], [0.692, -10.138, -13.223], [-1.512, -7.443, -13.254], [-0.444, -2.089, -13.242], [1.713, -7.131, -12.286], [-2.185, -9.873, -12.005], [-0.842, -4.638, -11.988], [-3.788, -2.39, -11.94], [-1.649, -2.58, -11.098], [-2.542, -7.727, -11.1], [-3.292, -0.188, -11.075], [-4.806, -4.442, -11.086], [-0.105, -6.769, -10.918], [0.278, -8.87, -9.851], [-2.917, -3.965, -9.791], [1.798, -6.264, -9.777], [0.166, -3.037, -9.783], [-1.431, -0.752, -9.753], [-1.815, -6.1, -9.68], [-3.394, -9.19, -9.673], [-4.937, -0.843, -9.677], [0.008, -8.88, -7.921], [0.005, -3.509, -7.921], [-3.083, -3.567, -7.901], [1.575, -6.227, -7.874], [-1.551, -0.883, -7.858], [-1.548, -6.223, -7.821], [-3.085, -8.924, -7.821], [-4.629, -0.864, -7.814], [0.012, -5.311, -7.299], [-1.534, -8.015, -7.272], [-1.549, -2.666, -7.257], [-0.01, -10.64, -7.246], [-4.604, -2.657, -7.242], [1.536, -8.001, -7.234], [-3.073, -5.325, -7.189], [3.062, -10.674, -7.163], [-1.541, -8.004, -5.368], [-3.079, -5.331, -5.32], [-4.61, -2.662, -5.347], [1.538, -7.993, -5.348], [0.006, -5.328, -5.383], [-1.542, -2.67, -5.357], [-3.076, 0.014, -5.349], [-0.011, -0.013, -5.304], [-3.078, -8.884, -4.716], [1.534, -6.217, -4.719], [0.002, -3.556, -4.73], [-0.001, -8.873, -4.718], [-1.53, -6.224, -4.73], [-3.078, -3.554, -4.716], [-4.609, -0.886, -4.717], [-1.552, -0.895, -4.713], [-3.077, -8.882, -2.831], [1.538, -6.217, -2.831], [0.0, -3.553, -2.831], [0.0, -8.882, -2.831], [-1.538, -6.217, -2.831], [-3.077, -3.553, -2.831], [-4.615, -0.888, -2.831], [-1.538, -0.888, -2.831], [1.538, -9.77, -2.204], [0.0, -7.105, -2.204], [-1.538, -4.441, -2.204], [-1.538, -9.77, -2.204], [-3.077, -7.105, -2.204], [-4.615, -4.441, -2.204], [0.0, -1.776, -2.204], [-3.077, -1.776, -2.204], [1.538, -9.77, -0.317], [0.0, -7.105, -0.317], [-1.538, -4.441, -0.317], [-1.538, -9.77, -0.317], [-3.077, -7.105, -0.317], [-4.615, -4.441, -0.317], [0.0, -1.776, -0.317], [-3.077, -1.776, -0.317], [-1.538, -7.993, 0.314], [-3.077, -5.329, 0.314], [-4.615, -2.664, 0.314], [1.538, -7.993, 0.314], [0.0, -5.329, 0.314], [-1.538, -2.664, 0.314], [-3.077, 0.0, 0.314], [0.0, 0.0, 0.314], [-1.538, -7.993, 2.206], [-3.077, -5.329, 2.206], [-4.615, -2.664, 2.206], [1.538, -7.993, 2.206], [0.0, -5.329, 2.206], [-1.538, -2.664, 2.206], [-3.077, 0.0, 2.206], [0.0, 0.0, 2.206], [1.538, -9.77, 2.831], [0.0, -7.105, 2.831], [-1.538, -4.441, 2.831], [-1.538, -9.77, 2.831], [-3.077, -7.105, 2.831], [-4.615, -4.441, 2.831], [0.0, -1.776, 2.831], [-3.077, -1.776, 2.831], [1.54, -9.769, 4.722], [0.002, -7.103, 4.723], [-1.54, -4.44, 4.718], [-1.535, -9.768, 4.722], [-3.079, -7.104, 4.724], [-4.617, -4.438, 4.726], [-0.002, -1.776, 4.722], [-3.076, -1.778, 4.723], [-3.075, -8.883, 5.343], [1.538, -6.217, 5.351], [-0.007, -3.551, 5.341], [0.004, -8.88, 5.343], [-1.539, -6.216, 5.338], [-3.074, -3.554, 5.344], [-4.615, -0.886, 5.339], [-1.54, -0.886, 5.343], [-4.615, -0.88, 7.232], [0.01, -8.878, 7.241], [-3.071, -8.888, 7.242], [-1.545, -0.881, 7.243], [-0.014, -3.544, 7.241], [-1.54, -6.211, 7.241], [-3.07, -3.551, 7.25], [1.537, -6.224, 7.263], [-4.62, -2.654, 7.829], [-1.529, -7.995, 7.847], [-0.003, -5.319, 7.854], [-0.001, -0.009, 7.866], [-3.079, -5.331, 7.863], [-0.006, -10.648, 7.875], [-1.542, -2.642, 7.875], [1.549, -8.01, 7.883], [-4.623, -2.667, 9.703], [-1.518, -7.989, 9.736], [-0.021, -10.63, 9.773], [-6.154, -0.028, 9.778], [-0.016, -5.313, 9.77], [-3.08, -5.332, 9.793], [1.574, -8.019, 9.812], [-1.545, -2.628, 9.827], [-3.096, -3.538, 10.322], [-1.537, -6.232, 10.358], [1.517, -6.225, 10.378], [-3.008, -8.922, 10.383], [0.013, -3.529, 10.382], [-1.572, -0.82, 10.437], [-4.601, -0.917, 10.447], [-0.0, -8.864, 10.482], [-2.076, -9.658, 12.584], [-3.504, -3.47, 12.65], [1.34, -6.586, 12.71], [-4.437, -1.224, 12.699], [-0.056, -8.579, 12.747], [-1.387, -6.575, 12.754], [-2.15, -0.177, 12.828], [0.222, -3.175, 12.736], [-2.577, -2.063, 14.203], [-0.128, -5.136, 14.084], [-1.939, -8.395, 14.619], [2.524, -10.088, 14.888], [-2.152, -4.243, 14.926], [-4.819, -1.208, 15.048], [0.238, -7.341, 15.046], [-3.251, -7.166, 16.113], [0.746, -4.476, 16.149], [-0.831, -9.925, 16.279], [-1.618, -1.89, 16.277], [-0.946, -7.666, 17.037], [-3.161, -4.996, 16.944], [1.415, -10.32, 17.046], [-5.521, -2.312, 17.024], [1.357, -8.138, 17.776], [-0.902, -5.467, 17.717], [-5.611, -0.124, 17.863], [-3.288, -2.83, 17.809], [-1.786, -8.129, 19.17], [-4.013, -5.466, 19.143], [-2.523, -0.149, 19.201], [-0.172, -2.809, 19.184], [-4.019, -7.649, 19.947], [-0.112, -5.003, 19.927], [-1.694, -10.315, 19.983], [-2.425, -2.345, 19.955], [2.209, -9.839, 20.727], [-0.131, -7.185, 20.709], [-4.667, -1.856, 20.729], [-2.362, -4.538, 20.708], [-3.23, -7.183, 22.108], [0.723, -4.534, 22.109], [-0.87, -9.834, 22.118], [-1.573, -1.861, 22.104], [-0.987, -7.635, 22.878], [-3.177, -5.004, 22.89], [1.387, -10.323, 22.867], [-5.469, -2.344, 22.886], [1.232, -8.127, 23.62], [-0.92, -5.452, 23.688], [-5.584, -0.146, 23.654], [-3.215, -2.816, 23.649], [-1.885, -8.086, 25.043], [-3.955, -5.456, 25.1], [-2.522, -0.144, 25.01], [-0.082, -2.822, 25.057]]}, "structure_relaxed_in_r2scan": {"lattice_angstrom": [[-6.153, 0.0, 0.0], [3.077, -10.658, 0.0], [0.098, -5.07, 39.981]], "species": ["Ni", "Ni", "Ni", "Ni", "As", "As", "As", "As", "As", "As", "As", "As", "Ni", "Ni", "Ni", "Ni", "Ni", "Si", "Si", "Si", "Si", "Si", "Si", "Si", "Si", "C", "C", "C", "C", "C", "C", "C", "C", "Si", "Si", "Si", "Si", "Si", "Si", "Si", "Si", "C", "C", "C", "C", "C", "C", "C", "C", "Si", "Si", "Si", "Si", "Si", "Si", "Si", "Si", "C", "C", "C", "C", "C", "C", "C", "C", "Si", "Si", "Si", "Si", "Si", "Si", "Si", "Si", "C", "C", "C", "C", "C", "C", "C", "C", "Si", "Si", "Si", "Si", "Si", "Si", "Si", "Si", "C", "C", "C", "C", "C", "C", "C", "C", "Si", "Si", "Si", "Si", "Si", "Si", "Si", "Si", "C", "C", "C", "C", "C", "C", "C", "C", "Si", "Si", "Si", "Si", "Si", "Si", "Si", "Si", "C", "C", "C", "C", "C", "C", "C", "C", "Si", "Si", "Si", "Si", "Si", "Si", "Si", "Si", "C", "C", "C", "C", "C", "C", "C", "C", "Si", "Si", "Si", "Si", "Si", "Si", "Si", "Si", "As", "As", "As", "Ni", "Ni", "As", "As", "As", "Ni", "Ni", "Ni", "As", "As", "As", "As", "As", "As", "As", "As", "Ni", "Ni", "Ni", "Ni", "As", "As", "As", "As", "As", "As", "As", "As", "Ni", "Ni", "Ni", "Ni", "As", "As", "As", "As", "As", "As", "As", "As", "Ni", "Ni", "Ni", "Ni", "As", "As", "As", "As", "As", "As", "As", "As"], "cartesian_positions_angstrom": [[-4.316, -2.572, -14.206], [0.66, -7.974, -14.238], [-1.759, -5.22, -14.15], [2.936, -10.571, -14.144], [-3.975, -4.899, -13.343], [0.686, -10.12, -13.23], [-1.482, -7.453, -13.287], [-0.457, -2.054, -13.262], [1.671, -7.208, -12.307], [-2.14, -9.867, -12.124], [-0.838, -4.694, -11.949], [-3.823, -2.389, -11.943], [-1.642, -2.589, -11.117], [-2.566, -7.798, -11.13], [-3.293, -0.18, -11.072], [-4.814, -4.408, -11.064], [-0.113, -6.812, -10.909], [0.264, -8.871, -9.826], [-2.921, -3.98, -9.801], [1.782, -6.247, -9.77], [0.172, -2.989, -9.779], [-1.448, -0.755, -9.764], [-1.829, -6.139, -9.698], [-3.394, -9.188, -9.656], [-4.884, -0.854, -9.642], [0.008, -8.88, -7.904], [0.009, -3.509, -7.923], [-3.072, -3.572, -7.909], [1.574, -6.226, -7.878], [-1.548, -0.878, -7.864], [-1.555, -6.232, -7.835], [-3.082, -8.914, -7.814], [-4.618, -0.86, -7.789], [0.008, -5.315, -7.322], [-1.531, -8.012, -7.265], [-1.545, -2.663, -7.276], [-0.0, -10.634, -7.24], [-4.598, -2.662, -7.252], [1.534, -7.996, -7.23], [-3.07, -5.327, -7.2], [3.064, -10.665, -7.168], [-1.535, -7.998, -5.353], [-3.078, -5.323, -5.323], [-4.606, -2.666, -5.349], [1.535, -7.985, -5.336], [0.003, -5.318, -5.387], [-1.541, -2.662, -5.362], [-3.071, 0.008, -5.339], [-0.008, -0.003, -5.302], [-3.076, -8.876, -4.716], [1.532, -6.208, -4.724], [0.002, -3.551, -4.736], [-0.001, -8.88, -4.718], [-1.53, -6.217, -4.734], [-3.073, -3.549, -4.718], [-4.609, -0.889, -4.718], [-1.545, -0.892, -4.713], [-3.077, -8.882, -2.831], [1.538, -6.217, -2.831], [0.0, -3.553, -2.831], [0.0, -8.882, -2.831], [-1.538, -6.217, -2.831], [-3.077, -3.553, -2.831], [-4.615, -0.888, -2.831], [-1.538, -0.888, -2.831], [1.538, -9.77, -2.204], [0.0, -7.105, -2.204], [-1.538, -4.441, -2.204], [-1.538, -9.77, -2.204], [-3.077, -7.105, -2.204], [-4.615, -4.441, -2.204], [0.0, -1.776, -2.204], [-3.077, -1.776, -2.204], [1.538, -9.77, -0.317], [0.0, -7.105, -0.317], [-1.538, -4.441, -0.317], [-1.538, -9.77, -0.317], [-3.077, -7.105, -0.317], [-4.615, -4.441, -0.317], [0.0, -1.776, -0.317], [-3.077, -1.776, -0.317], [-1.538, -7.993, 0.314], [-3.077, -5.329, 0.314], [-4.615, -2.664, 0.314], [1.538, -7.993, 0.314], [0.0, -5.329, 0.314], [-1.538, -2.664, 0.314], [-3.077, 0.0, 0.314], [0.0, 0.0, 0.314], [-1.538, -7.993, 2.206], [-3.077, -5.329, 2.206], [-4.615, -2.664, 2.206], [1.538, -7.993, 2.206], [0.0, -5.329, 2.206], [-1.538, -2.664, 2.206], [-3.077, 0.0, 2.206], [0.0, 0.0, 2.206], [1.538, -9.77, 2.831], [0.0, -7.105, 2.831], [-1.538, -4.441, 2.831], [-1.538, -9.77, 2.831], [-3.077, -7.105, 2.831], [-4.615, -4.441, 2.831], [0.0, -1.776, 2.831], [-3.077, -1.776, 2.831], [1.54, -9.77, 4.719], [0.001, -7.103, 4.721], [-1.538, -4.44, 4.716], [-1.535, -9.766, 4.718], [-3.077, -7.106, 4.722], [-4.615, -4.44, 4.725], [-0.001, -1.773, 4.718], [-3.077, -1.776, 4.719], [-3.075, -8.883, 5.348], [1.539, -6.217, 5.352], [-0.005, -3.547, 5.344], [0.005, -8.879, 5.348], [-1.538, -6.214, 5.344], [-3.073, -3.551, 5.347], [-4.614, -0.882, 5.344], [-1.54, -0.886, 5.35], [-4.614, -0.881, 7.227], [0.011, -8.876, 7.234], [-3.07, -8.886, 7.236], [-1.544, -0.881, 7.24], [-0.008, -3.543, 7.231], [-1.537, -6.213, 7.232], [-3.07, -3.55, 7.239], [1.54, -6.219, 7.247], [-4.616, -2.654, 7.844], [-1.529, -7.992, 7.857], [-0.001, -5.317, 7.858], [-0.0, -0.007, 7.874], [-3.075, -5.327, 7.869], [-0.006, -10.645, 7.88], [-1.54, -2.645, 7.882], [1.552, -8.004, 7.884], [-4.615, -2.663, 9.711], [-1.518, -7.985, 9.737], [-0.019, -10.631, 9.764], [-6.149, -0.019, 9.77], [-0.004, -5.311, 9.756], [-3.076, -5.325, 9.786], [1.572, -8.011, 9.798], [-1.54, -2.631, 9.816], [-3.092, -3.536, 10.342], [-1.526, -6.227, 10.356], [1.52, -6.223, 10.38], [-3.014, -8.916, 10.385], [0.02, -3.53, 10.38], [-1.564, -0.823, 10.436], [-4.6, -0.914, 10.448], [0.004, -8.862, 10.475], [-2.084, -9.643, 12.605], [-3.489, -3.507, 12.679], [1.357, -6.611, 12.722], [-4.468, -1.213, 12.695], [-0.043, -8.58, 12.736], [-1.377, -6.587, 12.741], [-2.165, -0.201, 12.798], [0.222, -3.18, 12.726], [-2.568, -2.054, 14.214], [-0.104, -5.153, 14.071], [-1.868, -8.427, 14.691], [2.482, -10.093, 14.826], [-2.164, -4.274, 14.915], [-4.843, -1.221, 15.038], [0.244, -7.311, 15.085], [-3.273, -7.191, 16.117], [0.738, -4.443, 16.149], [-0.825, -9.943, 16.266], [-1.636, -1.866, 16.286], [-0.952, -7.66, 17.072], [-3.174, -5.009, 16.949], [1.399, -10.309, 17.07], [-5.55, -2.287, 17.035], [1.348, -8.133, 17.81], [-0.893, -5.457, 17.704], [-5.614, -0.091, 17.861], [-3.305, -2.828, 17.777], [-1.817, -8.124, 19.196], [-4.01, -5.465, 19.141], [-2.532, -0.149, 19.216], [-0.168, -2.801, 19.196], [-4.04, -7.652, 19.982], [-0.102, -5.003, 19.926], [-1.694, -10.323, 20.003], [-2.416, -2.354, 19.956], [2.211, -9.856, 20.733], [-0.163, -7.193, 20.718], [-4.648, -1.878, 20.715], [-2.357, -4.557, 20.701], [-3.264, -7.212, 22.148], [0.746, -4.546, 22.108], [-0.87, -9.834, 22.158], [-1.542, -1.874, 22.112], [-1.023, -7.62, 22.9], [-3.16, -5.019, 22.888], [1.381, -10.323, 22.89], [-5.435, -2.344, 22.878], [1.191, -8.126, 23.643], [-0.908, -5.435, 23.679], [-5.601, -0.141, 23.678], [-3.194, -2.822, 23.629], [-1.928, -8.085, 25.079], [-3.932, -5.451, 25.12], [-2.54, -0.131, 25.07], [-0.06, -2.813, 25.056]]}}, {"contact_face": "(100)", "contact_strains_percent": [6.6, -0.2], "area_angstrom2": 65.6, "formula": "C72As43Ni22Si80", "electron_barrier_eV": 0.96, "hole_barrier_eV": 1.95, "interface_energy_J_per_m2": 1.93, "rough_electron_barrier_at_the_opposite_face_eV": 0.93, "k_mesh": [4, 4, 1], "largest_force_eV_per_angstrom": 0.14, "relaxation_settled": true, "thickest_mixed_layer_angstrom": 0.0, "contact_atoms": 65, "contact_atoms_over_3.6_angstrom_from_the_semiconductors": 47, "structure_from_the_learned_potential": {"lattice_angstrom": [[6.153, 0.0, 0.0], [0.0, 10.658, 0.0], [-0.47, -2.165, 41.707]], "species": ["As", "As", "As", "Ni", "Ni", "Ni", "As", "As", "As", "As", "Ni", "As", "Ni", "As", "Ni", "Ni", "Si", "Si", "Si", "Si", "Si", "Si", "Si", "Si", "C", "C", "C", "C", "C", "C", "C", "C", "Si", "Si", "Si", "Si", "Si", "Si", "Si", "Si", "C", "C", "C", "C", "C", "C", "C", "C", "Si", "Si", "Si", "Si", "Si", "Si", "Si", "Si", "C", "C", "C", "C", "C", "C", "C", "C", "Si", "Si", "Si", "Si", "Si", "Si", "Si", "Si", "C", "C", "C", "C", "C", "C", "C", "C", "Si", "Si", "Si", "Si", "Si", "Si", "Si", "Si", "C", "C", "C", "C", "C", "C", "C", "C", "Si", "Si", "Si", "Si", "Si", "Si", "Si", "Si", "C", "C", "C", "C", "C", "C", "C", "C", "Si", "Si", "Si", "Si", "Si", "Si", "Si", "Si", "C", "C", "C", "C", "C", "C", "C", "C", "Si", "Si", "Si", "Si", "Si", "Si", "Si", "Si", "C", "C", "C", "C", "C", "C", "C", "C", "Si", "Si", "Si", "Si", "Si", "Si", "Si", "Si", "C", "C", "C", "C", "C", "C", "C", "C", "Si", "Si", "Si", "Si", "Si", "Si", "Si", "Si", "As", "Ni", "As", "As", "As", "As", "As", "As", "Ni", "As", "As", "As", "As", "As", "As", "Ni", "Ni", "Ni", "Ni", "As", "As", "As", "As", "As", "As", "Ni", "Ni", "Ni", "As", "As", "As", "As", "As", "As", "Ni", "Ni", "Ni", "As", "As", "As", "As", "As", "As", "Ni", "Ni", "Ni", "As", "As", "As"], "cartesian_positions_angstrom": [[4.264, 6.893, -16.967], [4.241, 10.57, -16.944], [4.313, 3.375, -16.848], [2.034, 3.306, -16.098], [1.974, 10.531, -16.104], [2.029, 6.916, -16.054], [5.958, 6.779, -15.181], [5.89, 0.002, -15.087], [6.092, 3.415, -15.053], [2.998, 8.788, -14.888], [0.769, 8.727, -14.782], [2.769, 1.823, -13.73], [6.044, 5.206, -13.567], [2.94, 5.556, -13.557], [0.153, 1.641, -13.531], [4.761, 8.882, -13.43], [4.655, 0.606, -12.407], [4.77, 6.647, -12.35], [3.413, 3.591, -12.273], [5.766, 3.432, -12.259], [0.451, 8.693, -12.244], [1.216, 6.393, -12.188], [2.949, 9.197, -12.194], [1.465, 0.502, -12.173], [4.61, 0.857, -10.468], [4.611, 6.278, -10.438], [3.059, 3.558, -10.418], [6.127, 3.534, -10.392], [1.511, 6.201, -10.355], [1.534, 0.868, -10.345], [0.065, 8.88, -10.342], [3.078, 8.896, -10.338], [3.084, 1.764, -9.802], [4.604, 4.473, -9.794], [1.515, 4.419, -9.791], [6.134, 1.761, -9.78], [3.064, 7.11, -9.77], [4.648, 9.758, -9.77], [6.148, 7.117, -9.712], [1.556, 9.768, -9.664], [3.085, 1.775, -7.902], [4.607, 4.457, -7.898], [1.531, 4.431, -7.894], [6.143, 1.768, -7.888], [3.072, 7.104, -7.879], [4.627, 9.77, -7.876], [6.147, 7.104, -7.843], [1.548, 9.771, -7.813], [1.537, 2.658, -7.256], [4.613, 2.673, -7.256], [3.066, 5.327, -7.247], [6.15, 5.322, -7.238], [4.608, 7.994, -7.228], [3.093, 0.006, -7.228], [-0.0, 0.002, -7.22], [1.539, 7.987, -7.213], [-0.002, 0.002, -5.336], [3.083, 0.004, -5.341], [1.538, 2.66, -5.358], [-0.002, 5.324, -5.347], [4.613, 2.667, -5.359], [3.073, 5.327, -5.352], [1.538, 7.991, -5.332], [4.61, 7.994, -5.34], [4.616, 9.771, -4.713], [1.541, 9.772, -4.716], [6.152, 1.779, -4.72], [4.612, 4.439, -4.721], [3.078, 1.779, -4.72], [1.537, 4.436, -4.722], [6.151, 7.102, -4.716], [3.075, 7.102, -4.714], [4.615, 9.77, -2.831], [1.538, 9.77, -2.831], [6.153, 1.776, -2.831], [4.615, 4.441, -2.831], [3.077, 1.776, -2.831], [1.538, 4.441, -2.831], [6.153, 7.105, -2.831], [3.077, 7.105, -2.831], [3.077, 8.882, -2.204], [6.153, 8.882, -2.204], [4.615, 0.888, -2.204], [3.077, 3.553, -2.204], [1.538, 0.888, -2.204], [6.153, 3.553, -2.204], [4.615, 6.217, -2.204], [1.538, 6.217, -2.204], [3.077, 8.882, -0.317], [6.153, 8.882, -0.317], [4.615, 0.888, -0.317], [3.077, 3.553, -0.317], [1.538, 0.888, -0.317], [6.153, 3.553, -0.317], [4.615, 6.217, -0.317], [1.538, 6.217, -0.317], [0.0, 0.0, 0.314], [3.077, 0.0, 0.314], [1.538, 2.664, 0.314], [0.0, 5.329, 0.314], [4.615, 2.664, 0.314], [3.077, 5.329, 0.314], [1.538, 7.993, 0.314], [4.615, 7.993, 0.314], [0.0, 0.0, 2.206], [3.077, 0.0, 2.206], [1.538, 2.664, 2.206], [0.0, 5.329, 2.206], [4.615, 2.664, 2.206], [3.077, 5.329, 2.206], [1.538, 7.993, 2.206], [4.615, 7.993, 2.206], [3.077, 8.882, 2.831], [6.153, 8.882, 2.831], [4.615, 0.888, 2.831], [3.077, 3.553, 2.831], [1.538, 0.888, 2.831], [6.153, 3.553, 2.831], [4.615, 6.217, 2.831], [1.538, 6.217, 2.831], [3.076, 8.881, 4.725], [6.154, 8.885, 4.723], [4.61, 0.892, 4.72], [3.077, 3.556, 4.726], [1.536, 0.889, 4.724], [6.154, 3.553, 4.727], [4.618, 6.22, 4.725], [1.54, 6.215, 4.723], [4.614, 9.774, 5.339], [1.539, 9.77, 5.348], [6.149, 1.773, 5.342], [4.616, 4.444, 5.343], [3.072, 1.779, 5.345], [1.539, 4.441, 5.35], [6.16, 7.109, 5.343], [3.076, 7.103, 5.346], [4.614, 9.777, 7.23], [0.014, 7.116, 7.239], [6.142, 1.766, 7.236], [3.066, 1.782, 7.244], [4.621, 4.447, 7.241], [3.077, 7.101, 7.245], [1.544, 9.772, 7.251], [1.541, 4.44, 7.255], [4.619, 8.002, 7.835], [-0.004, 10.648, 7.87], [1.513, 2.656, 7.863], [4.612, 2.667, 7.848], [0.005, 5.342, 7.858], [1.551, 8.0, 7.875], [3.084, 0.005, 7.864], [3.086, 5.326, 7.876], [4.618, 8.007, 9.704], [1.47, 2.646, 9.773], [-0.012, 10.623, 9.783], [0.011, 5.36, 9.768], [4.6, 2.667, 9.748], [3.089, 0.021, 9.777], [1.565, 8.008, 9.816], [3.098, 5.313, 9.802], [1.531, 4.435, 10.37], [6.142, 7.147, 10.363], [6.074, 1.724, 10.43], [3.129, 7.11, 10.392], [3.049, 1.814, 10.338], [1.556, 9.805, 10.39], [4.659, 4.424, 10.393], [4.603, 9.74, 10.468], [5.478, 0.958, 12.716], [4.33, 9.484, 12.727], [1.452, 4.318, 12.717], [5.843, 7.656, 12.688], [2.771, 2.051, 12.685], [3.425, 7.215, 12.756], [5.156, 4.418, 12.756], [2.134, 10.238, 12.787], [4.53, 2.613, 14.123], [0.832, 10.091, 14.987], [0.514, 6.628, 15.225], [3.734, 1.014, 15.693], [0.452, 2.836, 15.323], [3.598, 4.583, 15.424], [3.886, 9.096, 15.225], [4.48, 6.691, 16.124], [1.736, 8.407, 16.307], [1.548, 1.155, 16.513], [1.443, 4.666, 16.436], [5.56, 8.43, 17.195], [5.434, 1.262, 17.44], [5.348, 4.707, 17.267], [2.404, 6.54, 17.634], [2.402, 10.045, 17.883], [2.346, 2.984, 17.856], [4.636, 6.553, 18.733], [4.653, 10.067, 18.811], [4.586, 3.016, 18.814], [0.758, 6.564, 19.624], [0.748, 10.07, 19.723], [0.718, 3.021, 19.722], [3.832, 8.278, 20.138], [3.818, 1.208, 20.155], [3.819, 4.817, 20.152], [1.564, 8.294, 21.067], [1.557, 1.22, 21.061], [1.554, 4.802, 21.069], [5.443, 8.318, 22.016], [5.462, 1.227, 21.991], [5.443, 4.771, 22.028], [2.361, 6.55, 22.461], [2.387, 10.105, 22.415], [2.392, 2.989, 22.432], [4.598, 6.557, 23.404], [4.648, 10.14, 23.376], [4.66, 2.952, 23.395], [0.651, 6.552, 24.323], [0.758, 10.089, 24.272], [0.805, 2.952, 24.352]]}, "structure_relaxed_in_r2scan": {"lattice_angstrom": [[6.153, 0.0, 0.0], [0.0, 10.658, 0.0], [-0.361, -2.123, 41.86]], "species": ["As", "As", "As", "Ni", "Ni", "Ni", "As", "As", "As", "As", "Ni", "As", "Ni", "As", "Ni", "Ni", "Si", "Si", "Si", "Si", "Si", "Si", "Si", "Si", "C", "C", "C", "C", "C", "C", "C", "C", "Si", "Si", "Si", "Si", "Si", "Si", "Si", "Si", "C", "C", "C", "C", "C", "C", "C", "C", "Si", "Si", "Si", "Si", "Si", "Si", "Si", "Si", "C", "C", "C", "C", "C", "C", "C", "C", "Si", "Si", "Si", "Si", "Si", "Si", "Si", "Si", "C", "C", "C", "C", "C", "C", "C", "C", "Si", "Si", "Si", "Si", "Si", "Si", "Si", "Si", "C", "C", "C", "C", "C", "C", "C", "C", "Si", "Si", "Si", "Si", "Si", "Si", "Si", "Si", "C", "C", "C", "C", "C", "C", "C", "C", "Si", "Si", "Si", "Si", "Si", "Si", "Si", "Si", "C", "C", "C", "C", "C", "C", "C", "C", "Si", "Si", "Si", "Si", "Si", "Si", "Si", "Si", "C", "C", "C", "C", "C", "C", "C", "C", "Si", "Si", "Si", "Si", "Si", "Si", "Si", "Si", "C", "C", "C", "C", "C", "C", "C", "C", "Si", "Si", "Si", "Si", "Si", "Si", "Si", "Si", "As", "Ni", "As", "As", "As", "As", "As", "As", "Ni", "As", "As", "As", "As", "As", "As", "Ni", "Ni", "Ni", "Ni", "As", "As", "As", "As", "As", "As", "Ni", "Ni", "Ni", "As", "As", "As", "As", "As", "As", "Ni", "Ni", "Ni", "As", "As", "As", "As", "As", "As", "Ni", "Ni", "Ni", "As", "As", "As"], "cartesian_positions_angstrom": [[4.23, 6.78, -16.963], [4.146, 10.418, -16.96], [4.258, 3.3, -16.871], [1.967, 3.245, -16.119], [1.868, 10.286, -16.13], [1.904, 6.914, -16.176], [5.903, 6.932, -15.154], [5.827, -0.249, -15.128], [6.028, 3.319, -15.096], [2.799, 8.591, -14.804], [1.23, 9.737, -13.562], [2.76, 2.017, -13.805], [6.142, 5.167, -13.623], [2.946, 5.546, -13.554], [0.018, 1.507, -13.545], [4.866, 8.611, -13.717], [4.479, 0.766, -12.298], [4.822, 6.534, -12.392], [3.438, 3.647, -12.247], [5.79, 3.431, -12.285], [0.234, 8.469, -12.138], [1.215, 6.323, -12.171], [3.189, 9.391, -12.329], [1.556, 0.756, -12.194], [4.616, 0.893, -10.392], [4.629, 6.255, -10.45], [3.071, 3.56, -10.392], [6.142, 3.537, -10.399], [1.518, 6.19, -10.336], [1.544, 0.896, -10.35], [0.032, 8.87, -10.323], [3.087, 8.91, -10.449], [3.09, 1.79, -9.756], [4.621, 4.466, -9.786], [1.526, 4.417, -9.778], [6.142, 1.787, -9.761], [3.078, 7.119, -9.823], [4.628, 9.77, -9.767], [6.149, 7.098, -9.695], [1.562, 9.769, -9.736], [3.082, 1.784, -7.872], [4.616, 4.458, -7.887], [1.535, 4.432, -7.879], [6.154, 1.778, -7.871], [3.079, 7.116, -7.907], [4.62, 9.772, -7.875], [6.149, 7.102, -7.833], [1.552, 9.775, -7.859], [1.539, 2.668, -7.237], [4.618, 2.677, -7.245], [3.072, 5.338, -7.258], [6.156, 5.324, -7.232], [4.609, 7.997, -7.236], [3.088, 0.008, -7.235], [0.004, 0.004, -7.238], [1.546, 7.995, -7.237], [0.002, 0.003, -5.345], [3.082, 0.006, -5.344], [1.54, 2.667, -5.344], [0.001, 5.329, -5.342], [4.616, 2.672, -5.35], [3.076, 5.336, -5.356], [1.542, 7.997, -5.345], [4.612, 7.998, -5.344], [4.617, 9.772, -4.717], [1.542, 9.773, -4.719], [6.154, 1.78, -4.72], [4.614, 4.445, -4.72], [3.079, 1.781, -4.719], [1.54, 4.443, -4.72], [6.154, 7.107, -4.721], [3.077, 7.107, -4.718], [4.615, 9.77, -2.831], [1.538, 9.77, -2.831], [6.153, 1.776, -2.831], [4.615, 4.441, -2.831], [3.077, 1.776, -2.831], [1.538, 4.441, -2.831], [6.153, 7.105, -2.831], [3.077, 7.105, -2.831], [3.077, 8.882, -2.204], [6.153, 8.882, -2.204], [4.615, 0.888, -2.204], [3.077, 3.553, -2.204], [1.538, 0.888, -2.204], [6.153, 3.553, -2.204], [4.615, 6.217, -2.204], [1.538, 6.217, -2.204], [3.077, 8.882, -0.317], [6.153, 8.882, -0.317], [4.615, 0.888, -0.317], [3.077, 3.553, -0.317], [1.538, 0.888, -0.317], [6.153, 3.553, -0.317], [4.615, 6.217, -0.317], [1.538, 6.217, -0.317], [0.0, 0.0, 0.314], [3.077, 0.0, 0.314], [1.538, 2.664, 0.314], [0.0, 5.329, 0.314], [4.615, 2.664, 0.314], [3.077, 5.329, 0.314], [1.538, 7.993, 0.314], [4.615, 7.993, 0.314], [0.0, 0.0, 2.206], [3.077, 0.0, 2.206], [1.538, 2.664, 2.206], [0.0, 5.329, 2.206], [4.615, 2.664, 2.206], [3.077, 5.329, 2.206], [1.538, 7.993, 2.206], [4.615, 7.993, 2.206], [3.077, 8.882, 2.831], [6.153, 8.882, 2.831], [4.615, 0.888, 2.831], [3.077, 3.553, 2.831], [1.538, 0.888, 2.831], [6.153, 3.553, 2.831], [4.615, 6.217, 2.831], [1.538, 6.217, 2.831], [3.074, 8.885, 4.719], [6.152, 8.889, 4.717], [4.609, 0.895, 4.715], [3.075, 3.559, 4.72], [1.534, 0.892, 4.718], [6.152, 3.557, 4.721], [4.613, 6.224, 4.72], [1.535, 6.22, 4.717], [4.611, 9.78, 5.341], [1.537, 9.776, 5.349], [6.147, 1.78, 5.345], [4.614, 4.45, 5.347], [3.07, 1.785, 5.345], [1.537, 4.447, 5.352], [6.154, 7.114, 5.344], [3.07, 7.109, 5.348], [4.608, 9.786, 7.221], [0.0, 7.124, 7.23], [6.138, 1.777, 7.233], [3.061, 1.792, 7.234], [4.617, 4.455, 7.235], [3.067, 7.111, 7.238], [1.538, 9.782, 7.24], [1.536, 4.45, 7.249], [4.606, 8.014, 7.846], [-0.009, 10.657, 7.872], [1.51, 2.668, 7.873], [4.605, 2.678, 7.854], [-0.001, 5.354, 7.866], [1.536, 8.012, 7.879], [3.078, 0.018, 7.868], [3.083, 5.338, 7.882], [4.597, 8.025, 9.703], [1.476, 2.668, 9.781], [-0.017, 10.644, 9.77], [0.007, 5.376, 9.764], [4.593, 2.684, 9.742], [3.081, 0.042, 9.767], [1.541, 8.025, 9.804], [3.097, 5.334, 9.799], [1.53, 4.46, 10.372], [6.114, 7.164, 10.378], [6.07, 1.742, 10.423], [3.103, 7.134, 10.395], [3.051, 1.826, 10.36], [1.545, 9.819, 10.384], [4.659, 4.438, 10.404], [4.593, 9.76, 10.469], [5.553, 0.986, 12.731], [4.373, 9.538, 12.718], [1.511, 4.381, 12.719], [5.776, 7.592, 12.718], [2.787, 2.094, 12.726], [3.301, 7.336, 12.753], [5.202, 4.427, 12.782], [2.146, 10.184, 12.76], [4.597, 2.596, 14.166], [0.866, 10.078, 14.988], [0.643, 6.597, 15.351], [3.769, 1.025, 15.739], [0.576, 2.827, 15.294], [3.639, 4.524, 15.504], [4.014, 9.194, 15.248], [4.579, 6.585, 16.284], [1.853, 8.441, 16.355], [1.568, 1.117, 16.582], [1.468, 4.598, 16.559], [5.64, 8.433, 17.135], [5.445, 1.178, 17.524], [5.367, 4.588, 17.325], [2.461, 6.499, 17.666], [2.448, 10.029, 17.98], [2.37, 2.92, 17.947], [4.64, 6.481, 18.85], [4.689, 10.024, 18.918], [4.605, 2.931, 18.906], [0.802, 6.519, 19.668], [0.795, 10.018, 19.805], [0.753, 2.933, 19.812], [3.855, 8.233, 20.218], [3.869, 1.14, 20.272], [3.831, 4.75, 20.217], [1.599, 8.25, 21.169], [1.594, 1.145, 21.176], [1.579, 4.74, 21.141], [5.447, 8.253, 22.107], [5.502, 1.142, 22.132], [5.453, 4.713, 22.092], [2.364, 6.489, 22.536], [2.407, 10.036, 22.571], [2.42, 2.94, 22.533], [4.611, 6.476, 23.491], [4.689, 10.053, 23.518], [4.713, 2.91, 23.502], [0.692, 6.491, 24.349], [0.805, 9.991, 24.47], [0.854, 2.932, 24.462]]}}], "notes_on_the_results": {"notes": ["the search could add or remove atoms at the chemical potentials given, as if from a reservoir, and the interface energy includes what that gained; had the two crystals been their only source, with pure elements left over, the same cells would give 2.37 J/m², or less if those elements reacted in turn"]}, "run_times": ["structure search with the learned potential PET-MAD, 2 runs (208 to 217 atoms): 650 to 935 s each on 16 vCPUs (AMD EPYC, Intel Xeon).", "r²SCAN relaxation in our DFT code, 2 runs (208 to 217 atoms): 170 to 592 s each on 16 vCPUs (AMD EPYC).", "r²SCAN single point in our DFT code (208 atoms): 2,865 s on 16 vCPUs (AMD EPYC).", "r²SCAN single point in our DFT code (217 atoms): 269 s on 16 vCPUs (AMD EPYC)."]}